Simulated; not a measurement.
{"formula": "PdSiSe3", "space_group": "C2/m", "property": "dielectric response", "method": {"name": "r²SCAN perturbation theory for the field, and r²SCAN+rVV10 finite displacements for the vibrations, at 0 K", "program": "dft", "known_error": "In our tests against measurements, in r²SCAN, electronic permittivities over 5, in transition metals' compounds, were typically 16% too high (12 crystals), and static ones under 20 in those compounds were 13% off (10, mostly measured at room temperature)."}, "notes": ["In our tests on crystals that have gaps under 1.5 eV and no Pb or Bi, the electronic permittivity was up to 40% off.", "The indices and the reflectance, at normal incidence, hold well below the gap and above the vibrations, and the polarisability is by Clausius and Mossotti's relation. A single permittivity is a mean over directions, and the single index and the reflectance follow from the mean electronic permittivity. The principal indices are listed lowest first, and the birefringence is their spread.", "Tensors have x along a and y in the plane of a and b, and a Born tensor is that of the atom at its site's listed position, with a row for each direction of the field. An element's sites are numbered in the structure's order.", "The listed frequencies are harmonic, at Γ and transverse, with each degenerate set given once. Stability away from Γ wasn't calculated.", "The remaining notes are on the crystal's structure and ground state.", "The gap in r²SCAN+rVV10 is typically 20 to 30% too narrow, by our tests."], "caution": "Some of these results are doubtful; see the notes after them.", "values": {"static_permittivity": 8.88, "electronic_permittivity": 8.01, "ionic_permittivity": 0.87, "refractive_index": 2.83, "principal_refractive_indices": [2.411, 2.771, 3.247], "birefringence": 0.835, "reflectance_below_the_gap": 0.228, "electronic_polarisability_Å3_per_formula_unit": 20.0, "static_permittivity_tensor": [[6.13, 0, 0.21], [0, 12.3, 0], [0.21, 0, 8.26]], "electronic_permittivity_tensor": [[5.84, 0, 0.23], [0, 10.5, 0], [0.23, 0, 7.65]], "born_charges_e": [{"site": "Pd", "mean": 0.71, "tensor": [[-0.06, 0, 0.1], [0, 1.7, 0], [0.21, 0, 0.49]]}, {"site": "Si", "mean": 2.3, "tensor": [[1.59, 0, 0.04], [0, 2.9, 0], [0.03, 0, 2.39]]}, {"site": "Se1", "mean": -1.51, "tensor": [[-0.44, 0, -0.13], [0, -2.84, 0], [-0.13, 0, -1.25]]}, {"site": "Se2", "mean": -0.75, "tensor": [[-0.34, 0, 0.18], [0, -0.96, 0], [0.3, 0, -0.95]]}, {"site": "Se3", "mean": -0.75, "tensor": [[-0.76, 0, -0.19], [0, -0.8, 0], [-0.42, 0, -0.69]]}], "infrared_active_frequencies_cm-1": [77, 91, 112, 116, 174, 197, 202, 240, 256, 348, 444, 459], "permittivity_that_each_adds": [0.01, 0.02, 0.01, 0.03, 0.0, 0.0, 0.0, 0.03, 0.09, 0.46, 0.16, 0.07], "other_optical_frequencies_cm-1": [35, 44, 47, 64, 85, 104, 114, 178, 196, 230, 232, 252, 350, 416, 463], "highest_polar_longitudinal_frequency_cm-1": 467}, "structure": {"cell": {"a": 14.609, "b": 3.579, "c": 9.484, "beta": 105.62}, "sites": [["Pd", "4i", 0.1099, 0, 0.4716], ["Si", "4i", 0.4145, 0, 0.1965], ["Se", "4i", 0.1286, 0, 0.9604], ["Se", "4i", 0.3211, 0, 0.3549], ["Se", "4i", 0.4241, 0, 0.7116]], "relaxed_in": "r²SCAN+rVV10", "starting_structure": "a calculated one, made by putting other elements into a structure from the Materials Project or the Crystallography Open Database and relaxing it with the learned potential PET-OMat"}, "ground_state": {"method": "r²SCAN+rVV10", "program": "dft", "energy_above_hull_meV_per_atom": 0, "magnetic_order": "none"}, "notes_on_the_results": {"notes": ["The least direct gap is only 1.41 eV in r²SCAN+rVV10, whose gaps are usually too narrow, so the electronic permittivity and the figures that grow with it may be too large. In our tests r²SCAN's ε∞ was 7% above measurement in GaAs, but 29% in Cu₂O, whose band edge has d states.", "Of the 0.87 that the ions add to the mean permittivity, 0.46 comes from the vibration at 348 cm⁻¹ (kinetic energy 76% Si and 24% Se), 0.16 from that at 444 cm⁻¹ (83% Si and 17% Se) and 0.09 from that at 256 cm⁻¹ (54% Pd and 46% Se). The polar vibrations' mean frequency, weighted by what each adds and taken over inverse squares, is 306 cm⁻¹. That leaves out those under 116 cm⁻¹, which together add only 0.04.", "The lowest optical vibration's kinetic energy is 74% Se and 24% Pd, and the highest one's 83% Si and 17% Se.", "The structure's symmetry forbids piezoelectricity."]}, "run_times": {"this_property": ["r²SCAN+rVV10 finite-difference Γ-point phonons with their ground state (10 atoms, 120 k-points): 1.8 min on 16 vCPUs (AMD EPYC).", "r²SCAN DFPT permittivity and Born charges with their ground state (10 atoms, 120 k-points, further k-points of its own for the field's response): 46 s on 16 vCPUs (AMD EPYC).", "Together these used 41 vCPU-minutes."]}}